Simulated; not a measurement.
{"formula": "CaCuP", "space_group": "P6_3/mmc", "property": "band gap", "method": {"name": "HSE06, without phonons or spin–orbit coupling, but for the values that name the coupling", "program": "dft", "known_error": "In our tests on 80 compounds of Cu or Ag, HSE06 missed the measured gap by 0.35 eV on average, and was usually too narrow."}, "notes": ["HSE06's band edges were sought on its k-mesh, at points where the ground state's bands lie at or near their edges, and where its own levels pointed to a narrower gap. So a place that symmetry doesn't fix is usually taken from those bands, and is only rough.", "The change that spin–orbit coupling makes to the gap is from HSE06 made self-consistent with it.", "Coordinates of k are in the reciprocal axes of the conventional cell."], "caution": "The crystal's structure or ground state is in some doubt; see the notes after the results.", "values": {"band_gap_eV": 0.41, "gap_type": "indirect", "valence_top_at": "Γ", "conduction_bottom_at": "near k = (0.5, 0, 0.29)", "least_direct_gap_eV": 1.35, "least_direct_gap_at": "Γ", "band_gap_with_spin_orbit_eV": 0.4, "least_direct_gap_with_spin_orbit_eV": 1.34}, "measured": ["Measured on CaCuP (hexagonal, planar Cu-P sheets, P63/mmc): band gap 0.9 eV (film, optical transmission and reflection).", "Measured on CaCuP (hexagonal, planar Cu-P sheets, P63/mmc): optical gap 2.5 eV (film, optical transmission and reflection)."], "structure": {"cell": {"a": 4.01, "c": 7.894}, "sites": [["Ca", "2a", 0, 0, 0], ["Cu", "2c", "1/3", "2/3", 0.25], ["P", "2d", "1/3", "2/3", 0.75]], "relaxed_in": "r²SCAN", "starting_structure": "a calculated one from the Materials Project"}, "ground_state": {"method": "r²SCAN", "program": "dft", "energy_above_hull_meV_per_atom": 0, "band_gap_eV": 0.0, "magnetic_order": "none"}, "notes_on_the_results": {"notes": ["The remaining notes are on the crystal's structure and ground state.", "The ground state's bands, in r²SCAN, touch or overlap only slightly, and that functional can close a real gap."]}, "run_times": {"this_property": ["HSE06 single point with band energies (6 atoms, 196 k-points, bands at 2 k-points): 30 s on 16 vCPUs (Intel Xeon).", "r²SCAN+SOC single point with band energies (6 atoms, 320 k-points, with a search for the band edges): 46 s on 16 vCPUs (AMD EPYC).", "HSE06+SOC single point with band energies (6 atoms, 196 k-points, bands at 1 k-point): 3.0 min on 16 vCPUs (AMD EPYC).", "Together these used 69 vCPU-minutes."]}}